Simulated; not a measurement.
{"formula": "Bi4GeTe7", "space_group": "P-3m1", "property": "electric field gradients and quadrupole couplings", "method": {"name": "r²SCAN+rVV10", "program": "dft", "known_error": "In our tests on 74 crystals, 83 quadrupole couplings of various elements lay typically 10% from the measured ones, and within 25% four times in five, though small ones can be far off."}, "notes": ["The gradients are for atoms at rest. Vzz is the tensor's principal value of largest size. A coupling is the size of eQVzz/h, for the isotope's tabulated quadrupole moment Q (Stone, IAEA, INDC(NDS)-0833, 2021, and for Bi arXiv:2503.19488). A site's number counts its element's sites in the structure's order. The gradients are calculated with harder PAW data than usual, which can change the gradients at elements other than Bi by about a tenth.", "Spin–orbit coupling is left out, which can move the gradients at and beside Bi and Te. In our tests it moved some heavy elements' by next to nothing, and Bi's in Bi₂Se₃ by over half.", "The remaining notes are on the crystal's structure and ground state.", "Without spin–orbit coupling, the gap in r²SCAN+rVV10 of a compound of Pb, Bi or Po can be far wider than the real one, as it is in PbTe and Bi₂Te₃.", "With spin–orbit coupling a gap in r²SCAN+rVV10 is usually too narrow, so it needn't be nearer the real one than the gap without."], "values": {"sites": {"Bi1": {"Vzz_1e21_V_per_m2": 1.91, "asymmetry": 0.0, "Vzz_axis": "along c", "isotope": "209Bi", "quadrupole_coupling_size_MHz": 19.5, "highest_NQR_line_MHz": 3.25}, "Bi2": {"Vzz_1e21_V_per_m2": 4.08, "asymmetry": 0.0, "Vzz_axis": "along c", "isotope": "209Bi", "quadrupole_coupling_size_MHz": 41.6, "highest_NQR_line_MHz": 6.93}, "Ge": {"Vzz_1e21_V_per_m2": 0.45, "asymmetry": 0.0, "isotope": "73Ge", "quadrupole_coupling_size_MHz": 2.15, "highest_NQR_line_MHz": 0.358}, "Te1": {"Vzz_1e21_V_per_m2": 11.8, "asymmetry": 0.0}, "Te2": {"Vzz_1e21_V_per_m2": -3.02, "asymmetry": 0.0}, "Te3": {"Vzz_1e21_V_per_m2": -2.92, "asymmetry": 0.0}, "Te4": {"Vzz_1e21_V_per_m2": 3.01, "asymmetry": 0.0}}}, "structure": {"cell": {"a": 4.359, "c": 24.436}, "sites": [["Bi", "2d", "1/3", "2/3", 0.1523], ["Bi", "2d", "1/3", "2/3", 0.4159], ["Ge", "1a", 0, 0, 0], ["Te", "1b", 0, 0, 0.5], ["Te", "2c", 0, 0, 0.2231], ["Te", "2d", "1/3", "2/3", 0.6549], ["Te", "2d", "1/3", "2/3", 0.9329]], "relaxed_in": "r²SCAN+rVV10", "starting_structure": "a calculated one from the Materials Project"}, "ground_state": {"method": "r²SCAN+rVV10", "program": "dft", "energy_above_hull_meV_per_atom": 11, "magnetic_order": "none"}, "notes_on_the_results": {"notes": ["By Löwdin's projections, Bi1's p orbital along the axis of Vzz holds 0.87 electrons, and the two across it 0.88 each on average; Bi2's p orbital along the axis of Vzz holds 0.86 electrons, and the two across it 0.88 each on average. These counts move charge from anions to cations, so they compare only between sites with like neighbours, and to about 0.03 electron. So small an imbalance says little about the gradient."]}, "run_times": {"this_property": ["r²SCAN+rVV10 single point with electric field gradients (12 atoms, 144 k-points, 800 eV cutoff): 48 s on 4 vCPUs (AMD EPYC).", "r²SCAN+rVV10 single point (12 atoms, 144 k-points): 22 s on 4 vCPUs (AMD EPYC).", "Together these used 4.7 vCPU-minutes."]}}